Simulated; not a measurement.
{"material": "amorphous Nd₀.₆Sc₀.₄O₁.₀₉N₀.₂₇ on GaN", "family": "amorphous insulators on GaN and silicon carbide", "design": {"channel": "GaN", "host": "Nd", "guest": "Sc", "share": 0.4, "nitrogen": 0.2}, "what": "one periodic stack of amorphous Nd₀.₆Sc₀.₄O₁.₀₉N₀.₂₇ and GaN(0001), with two interfaces", "formula": "Ga120Nd27Sc18H18N135O54", "method": "Quenched from the melt with the learned potential PET-MAD, and partly relaxed in r²SCAN (our DFT code) with the channel's inner planes held. The barriers use this stack's line-up, HSE06 edges for the channel, and dielectric-dependent PBE0 edges for the vibrating glass. The channel is two mirrored halves, whose backs are capped with hydrogen and face each other across a gap.", "check_against_measurements": {"summary": "Barriers for holes were compared with 18 photoemission values from three groups, mostly of simple oxides on GaN. A change of insulator within one group's values was 0.63 eV off, against 1.03 eV for predicting no change, but among the metal oxides alone it was hardly better than predicting no change. Barriers for electrons failed the same check (1.6 eV off, no better than no change), and oxynitrides, the interface's own dipole and the other properties are unchecked.", "properties": {"barrier for holes": {"bar": "missed, with an error in a change of 0.63 eV, where 0.5 was allowed and predicting no change gives 1.03", "least_change_taken_as_resolved": "0.65 eV"}}, "failed": {"barrier for electrons": "an error in a change of 1.63 eV, against a bar of 0.50 and 1.60 for predicting no change"}}, "known_limit": "Against 12 measured cases on GaN and SiC, ten of this method's conduction edges were within about 0.8 eV, as often high as low. MgO's was about 3 eV too low, and that of an oxide of Al and Ti 1.5 eV too high. So a change in the barrier for electrons between insulators was no better than predicting none. Where our DFT code holds a lanthanide's 4f shell in the core, it uses pslibrary's PAW files with an added f projector. That projector was set by agreement with VASP, so a repeat in VASP isn't wholly independent.", "caveats": ["The learned potential treated Nd as La. DFT has Nd with its 4f shell in the core, so the edges leave out any 4f levels.", "By our own rule, a cell is partly crystallised if its cations' strongest Bragg peak is over half a perfect crystal's. Glassy ones have 0.15 to 0.4 of it, and some lie between.", "The hybrid's gaps of these glasses can miss those of real films by about 2 eV either way. Silica's is 9.9 eV against a measured 8.9 (Afanas'ev and Stesmans, 2000), and MgO's barriers on GaN are 2.3 eV for holes and 0.1 for electrons, against a measured 1.2 and 2.8 (Supardan and colleagues, 2019)."], "quench_ps": 13.8, "partly_crystallised": false, "strongest_bragg_peak_of_the_cations": 0.218, "barriers_ev": {"electrons": 1.572, "holes": -1.073}, "r2scan_gap_at_one_k_point_ev": 0.531, "largest_force_left_ev_angstrom": 0.11, "structure_from_learned_potential": {"lattice_angstrom": [[9.567, 5.524, 0.0], [-9.567, 5.524, 0.0], [0.0, 0.0, 49.026]], "sites_fractional": [["Ga", 0.011, 0.5031, 0.575], ["Ga", 0.1674, 0.8411, 0.5773], ["Ga", 0.0051, 0.0093, 0.5723], ["Ga", 0.1921, 0.3299, 0.5689], ["Ga", 0.3355, 0.657, 0.5749], ["Ga", 0.3338, 0.1812, 0.5685], ["Ga", 0.4827, 0.4764, 0.5729], ["Ga", 0.6643, 0.8247, 0.5743], ["Ga", 0.4932, 0.9943, 0.5726], ["Ga", 0.6714, 0.3285, 0.573], ["Ga", 0.831, 0.6585, 0.5757], ["Ga", 0.8398, 0.1655, 0.5647], ["N", 0.1717, 0.6722, 0.5618], ["N", 0.3327, 0.0058, 0.5602], ["N", 0.1638, 0.1594, 0.5547], ["N", 0.3382, 0.5026, 0.5561], ["N", 0.4999, 0.8301, 0.5608], ["N", 0.5132, 0.3323, 0.5572], ["N", 0.6603, 0.6541, 0.5625], ["N", 0.83, 0.9929, 0.5593], ["N", 0.6684, 0.1608, 0.5598], ["N", 0.8402, 0.4968, 0.5611], ["N", 0.9949, 0.8316, 0.562], ["N", 0.0128, 0.3333, 0.5616], ["Ga", 0.1684, 0.6687, 0.521], ["Ga", 0.3321, 0.9997, 0.5198], ["Ga", 0.1657, 0.1652, 0.5165], ["Ga", 0.335, 0.5021, 0.5178], ["Ga", 0.4997, 0.832, 0.5203], ["Ga", 0.5021, 0.3342, 0.5182], ["Ga", 0.6657, 0.6641, 0.5207], ["Ga", 0.8327, 0.9963, 0.5186], ["Ga", 0.6643, 0.166, 0.5187], ["Ga", 0.8344, 0.5003, 0.5203], ["Ga", 0.9999, 0.8325, 0.5209], ["Ga", 0.0039, 0.3365, 0.5188], ["N", 0.0, 0.5, 0.5063], ["N", 0.1667, 0.8333, 0.5063], ["N", 0.0, 0.0, 0.5063], ["N", 0.1667, 0.3333, 0.5063], ["N", 0.3333, 0.6667, 0.5063], ["N", 0.3333, 0.1667, 0.5063], ["N", 0.5, 0.5, 0.5063], ["N", 0.6667, 0.8333, 0.5063], ["N", 0.5, 0.0, 0.5063], ["N", 0.6667, 0.3333, 0.5063], ["N", 0.8333, 0.6667, 0.5063], ["N", 0.8333, 0.1667, 0.5063], ["Ga", 0.0, 0.5, 0.4663], ["Ga", 0.1667, 0.8333, 0.4663], ["Ga", 0.0, 0.0, 0.4663], ["Ga", 0.1667, 0.3333, 0.4663], ["Ga", 0.3333, 0.6667, 0.4663], ["Ga", 0.3333, 0.1667, 0.4663], ["Ga", 0.5, 0.5, 0.4663], ["Ga", 0.6667, 0.8333, 0.4663], ["Ga", 0.5, 0.0, 0.4663], ["Ga", 0.6667, 0.3333, 0.4663], ["Ga", 0.8333, 0.6667, 0.4663], ["Ga", 0.8333, 0.1667, 0.4663], ["N", 0.1667, 0.6667, 0.4533], ["N", 0.3333, 1.0, 0.4533], ["N", 0.1667, 0.1667, 0.4533], ["N", 0.3333, 0.5, 0.4533], ["N", 0.5, 0.8333, 0.4533], ["N", 0.5, 0.3333, 0.4533], ["N", 0.6667, 0.6667, 0.4533], ["N", 0.8333, 1.0, 0.4533], ["N", 0.6667, 0.1667, 0.4533], ["N", 0.8333, 0.5, 0.4533], ["N", 0.0, 0.8333, 0.4533], ["N", 1.0, 0.3333, 0.4533], ["Ga", 0.1667, 0.6667, 0.4134], ["Ga", 0.3333, 1.0, 0.4134], ["Ga", 0.1667, 0.1667, 0.4134], ["Ga", 0.3333, 0.5, 0.4134], ["Ga", 0.5, 0.8333, 0.4134], ["Ga", 0.5, 0.3333, 0.4134], ["Ga", 0.6667, 0.6667, 0.4134], ["Ga", 0.8333, 1.0, 0.4134], ["Ga", 0.6667, 0.1667, 0.4134], ["Ga", 0.8333, 0.5, 0.4134], ["Ga", 0.0, 0.8333, 0.4134], ["Ga", 1.0, 0.3333, 0.4134], ["N", 0.0, 0.5, 0.4003], ["N", 0.1667, 0.8333, 0.4003], ["N", 0.0, 0.0, 0.4003], ["N", 0.1667, 0.3333, 0.4003], ["N", 0.3333, 0.6667, 0.4003], ["N", 0.3333, 0.1667, 0.4003], ["N", 0.5, 0.5, 0.4003], ["N", 0.6667, 0.8333, 0.4003], ["N", 0.5, 0.0, 0.4003], ["N", 0.6667, 0.3333, 0.4003], ["N", 0.8333, 0.6667, 0.4003], ["N", 0.8333, 0.1667, 0.4003], ["Ga", 0.0, 0.5, 0.3604], ["Ga", 0.1667, 0.8333, 0.3604], ["Ga", 0.0, 0.0, 0.3604], ["Ga", 0.1667, 0.3333, 0.3604], ["Ga", 0.3333, 0.6667, 0.3604], ["Ga", 0.3333, 0.1667, 0.3604], ["Ga", 0.5, 0.5, 0.3604], ["Ga", 0.6667, 0.8333, 0.3604], ["Ga", 0.5, 0.0, 0.3604], ["Ga", 0.6667, 0.3333, 0.3604], ["Ga", 0.8333, 0.6667, 0.3604], ["Ga", 0.8333, 0.1667, 0.3604], ["N", 0.1667, 0.6667, 0.3473], ["N", 0.3333, 1.0, 0.3473], ["N", 0.1667, 0.1667, 0.3473], ["N", 0.3333, 0.5, 0.3473], ["N", 0.5, 0.8333, 0.3473], ["N", 0.5, 0.3333, 0.3473], ["N", 0.6667, 0.6667, 0.3473], ["N", 0.8333, 1.0, 0.3473], ["N", 0.6667, 0.1667, 0.3473], ["N", 0.8333, 0.5, 0.3473], ["N", 0.0, 0.8333, 0.3473], ["N", 1.0, 0.3333, 0.3473], ["H", 0.3333, 1.0, 0.3265], ["H", 0.1667, 0.1667, 0.3265], ["H", 0.3333, 0.5, 0.3265], ["H", 0.5, 0.8333, 0.3265], ["H", 0.6667, 0.6667, 0.3265], ["H", 0.6667, 0.1667, 0.3265], ["H", 0.8333, 0.5, 0.3265], ["H", 0.0, 0.8333, 0.3265], ["H", 1.0, 0.3333, 0.3265], ["Ga", 0.0052, 0.501, 0.0105], ["Ga", 0.1538, 0.8283, 0.0019], ["Ga", 0.0058, 0.0102, 0.0005], ["Ga", 0.1716, 0.3365, 0.9957], ["Ga", 0.3313, 0.67, 0.9996], ["Ga", 0.3339, 0.1618, 0.9986], ["Ga", 0.4972, 0.4991, 0.0071], ["Ga", 0.6674, 0.8391, 0.0067], ["Ga", 0.4998, 0.0027, 0.9989], ["Ga", 0.6672, 0.3372, 0.9995], ["Ga", 0.8361, 0.675, 0.9977], ["Ga", 0.8343, 0.1824, 0.9982], ["N", 0.1691, 0.6707, 0.0156], ["N", 0.3284, 0.9942, 0.0128], ["N", 0.1735, 0.1737, 0.0128], ["N", 0.3327, 0.5039, 0.0129], ["N", 0.4989, 0.8346, 0.0133], ["N", 0.4996, 0.3335, 0.0133], ["N", 0.6668, 0.6688, 0.0126], ["N", 0.8339, 0.0097, 0.0116], ["N", 0.6653, 0.1708, 0.0131], ["N", 0.8374, 0.5076, 0.0127], ["N", 0.9919, 0.8384, 0.0143], ["N", 0.0075, 0.3342, 0.014], ["Ga", 0.1693, 0.6698, 0.055], ["Ga", 0.333, 0.9998, 0.0527], ["Ga", 0.1687, 0.1683, 0.0524], ["Ga", 0.3303, 0.4996, 0.0533], ["Ga", 0.4981, 0.8339, 0.0536], ["Ga", 0.4992, 0.3306, 0.0537], ["Ga", 0.6684, 0.6671, 0.0543], ["Ga", 0.8359, 0.0034, 0.0532], ["Ga", 0.6665, 0.1667, 0.0526], ["Ga", 0.8312, 0.5008, 0.0537], ["Ga", 0.9991, 0.8342, 0.0534], ["Ga", 0.0012, 0.3301, 0.0539], ["N", 0.0, 0.5, 0.066], ["N", 0.1667, 0.8333, 0.066], ["N", 0.0, 0.0, 0.066], ["N", 0.1667, 0.3333, 0.066], ["N", 0.3333, 0.6667, 0.066], ["N", 0.3333, 0.1667, 0.066], ["N", 0.5, 0.5, 0.066], ["N", 0.6667, 0.8333, 0.066], ["N", 0.5, 0.0, 0.066], ["N", 0.6667, 0.3333, 0.066], ["N", 0.8333, 0.6667, 0.066], ["N", 0.8333, 0.1667, 0.066], ["Ga", 0.0, 0.5, 0.1059], ["Ga", 0.1667, 0.8333, 0.1059], ["Ga", 0.0, 0.0, 0.1059], ["Ga", 0.1667, 0.3333, 0.1059], ["Ga", 0.3333, 0.6667, 0.1059], ["Ga", 0.3333, 0.1667, 0.1059], ["Ga", 0.5, 0.5, 0.1059], ["Ga", 0.6667, 0.8333, 0.1059], ["Ga", 0.5, 0.0, 0.1059], ["Ga", 0.6667, 0.3333, 0.1059], ["Ga", 0.8333, 0.6667, 0.1059], ["Ga", 0.8333, 0.1667, 0.1059], ["N", 0.1667, 0.6667, 0.119], ["N", 0.3333, 1.0, 0.119], ["N", 0.1667, 0.1667, 0.119], ["N", 0.3333, 0.5, 0.119], ["N", 0.5, 0.8333, 0.119], ["N", 0.5, 0.3333, 0.119], ["N", 0.6667, 0.6667, 0.119], ["N", 0.8333, 1.0, 0.119], ["N", 0.6667, 0.1667, 0.119], ["N", 0.8333, 0.5, 0.119], ["N", 0.0, 0.8333, 0.119], ["N", 1.0, 0.3333, 0.119], ["Ga", 0.1667, 0.6667, 0.1589], ["Ga", 0.3333, 1.0, 0.1589], ["Ga", 0.1667, 0.1667, 0.1589], ["Ga", 0.3333, 0.5, 0.1589], ["Ga", 0.5, 0.8333, 0.1589], ["Ga", 0.5, 0.3333, 0.1589], ["Ga", 0.6667, 0.6667, 0.1589], ["Ga", 0.8333, 1.0, 0.1589], ["Ga", 0.6667, 0.1667, 0.1589], ["Ga", 0.8333, 0.5, 0.1589], ["Ga", 0.0, 0.8333, 0.1589], ["Ga", 1.0, 0.3333, 0.1589], ["N", 0.0, 0.5, 0.172], ["N", 0.1667, 0.8333, 0.172], ["N", 0.0, 0.0, 0.172], ["N", 0.1667, 0.3333, 0.172], ["N", 0.3333, 0.6667, 0.172], ["N", 0.3333, 0.1667, 0.172], ["N", 0.5, 0.5, 0.172], ["N", 0.6667, 0.8333, 0.172], ["N", 0.5, 0.0, 0.172], ["N", 0.6667, 0.3333, 0.172], ["N", 0.8333, 0.6667, 0.172], ["N", 0.8333, 0.1667, 0.172], ["Ga", 0.0, 0.5, 0.2119], ["Ga", 0.1667, 0.8333, 0.2119], ["Ga", 0.0, 0.0, 0.2119], ["Ga", 0.1667, 0.3333, 0.2119], ["Ga", 0.3333, 0.6667, 0.2119], ["Ga", 0.3333, 0.1667, 0.2119], ["Ga", 0.5, 0.5, 0.2119], ["Ga", 0.6667, 0.8333, 0.2119], ["Ga", 0.5, 0.0, 0.2119], ["Ga", 0.6667, 0.3333, 0.2119], ["Ga", 0.8333, 0.6667, 0.2119], ["Ga", 0.8333, 0.1667, 0.2119], ["N", 0.1667, 0.6667, 0.225], ["N", 0.3333, 1.0, 0.225], ["N", 0.1667, 0.1667, 0.225], ["N", 0.3333, 0.5, 0.225], ["N", 0.5, 0.8333, 0.225], ["N", 0.5, 0.3333, 0.225], ["N", 0.6667, 0.6667, 0.225], ["N", 0.8333, 1.0, 0.225], ["N", 0.6667, 0.1667, 0.225], ["N", 0.8333, 0.5, 0.225], ["N", 0.0, 0.8333, 0.225], ["N", 1.0, 0.3333, 0.225], ["H", 0.3333, 1.0, 0.2458], ["H", 0.1667, 0.1667, 0.2458], ["H", 0.3333, 0.5, 0.2458], ["H", 0.5, 0.8333, 0.2458], ["H", 0.6667, 0.6667, 0.2458], ["H", 0.6667, 0.1667, 0.2458], ["H", 0.8333, 0.5, 0.2458], ["H", 0.0, 0.8333, 0.2458], ["H", 1.0, 0.3333, 0.2458], ["N", 0.1913, 0.3451, 0.9579], ["Nd", 0.179, 0.9016, 0.698], ["Nd", 0.3108, 0.2681, 0.6921], ["O", 0.0202, 0.0277, 0.9633], ["Sc", 0.6717, 0.0037, 0.8043], ["O", 0.5885, 0.1019, 0.8298], ["Nd", 0.2772, 0.8521, 0.938], ["N", 0.753, 0.872, 0.8171], ["O", 0.9592, 0.8148, 0.6788], ["O", 0.8608, 0.2009, 0.8158], ["N", 0.6702, 0.106, 0.6922], ["O", 0.3755, 0.4428, 0.7275], ["O", 0.5158, 0.7178, 0.9231], ["Nd", 0.5118, 0.6174, 0.6395], ["Sc", 0.3795, 0.2714, 0.878], ["O", 0.4903, 0.3961, 0.8464], ["O", 0.5193, 0.2533, 0.7215], ["N", 0.2668, 0.0922, 0.853], ["Nd", 0.29, 0.5435, 0.9264], ["N", 0.7436, 0.7187, 0.7485], ["O", 0.2135, 0.774, 0.8528], ["Sc", 0.8324, 0.4663, 0.6292], ["N", 0.7041, 0.6456, 0.8701], ["Nd", 0.9596, 0.1572, 0.9319], ["O", 0.0887, 0.2841, 0.7768], ["N", 0.177, 0.8762, 0.6154], ["O", 0.8309, 0.6383, 0.6146], ["O", 0.8322, 0.3457, 0.7561], ["Sc", 0.2511, 0.0778, 0.7592], ["Nd", 0.2894, 0.7766, 0.7683], ["O", 0.1608, 0.6694, 0.6887], ["O", 0.5054, 0.8214, 0.7284], ["Nd", 0.9725, 0.5225, 0.7182], ["O", 0.6635, 0.4488, 0.7968], ["O", 0.4657, 0.9502, 0.9086], ["O", 0.7464, 0.5103, 0.7099], ["O", 0.9785, 0.8487, 0.8543], ["Sc", 0.9352, 0.7798, 0.7645], ["O", 0.5126, 0.322, 0.6627], ["Nd", 0.997, 0.1028, 0.8111], ["O", 0.2085, 0.5612, 0.7474], ["O", 0.8426, 0.401, 0.6697], ["Nd", 0.6636, 0.0098, 0.6328], ["O", 0.6693, 0.3104, 0.6112], ["O", 0.5043, 0.9962, 0.9625], ["O", 0.9511, 0.079, 0.8623], ["O", 0.861, 0.2467, 0.9632], ["O", 0.8152, 0.6758, 0.9601], ["O", 0.0106, 0.6779, 0.7894], ["Nd", 0.5828, 0.459, 0.7497], ["Sc", 0.6447, 0.3237, 0.6883], ["Sc", 0.2917, 0.2545, 0.9391], ["Sc", 0.0933, 0.0144, 0.8792], ["Nd", 0.3192, 0.5977, 0.7014], ["N", 0.4781, 0.8081, 0.6609], ["Sc", 0.8062, 0.7144, 0.706], ["O", 0.3243, 0.0032, 0.7932], ["Sc", 0.8729, 0.2394, 0.6809], ["N", 0.0941, 0.8695, 0.9102], ["Sc", 0.6834, 0.4376, 0.8702], ["O", 0.0079, 0.7452, 0.731], ["O", 0.0842, 0.7737, 0.9671], ["O", 0.0311, 0.0798, 0.6074], ["Nd", 0.6002, 0.1918, 0.9313], ["O", 0.4676, 0.5751, 0.7801], ["O", 0.4953, 0.8489, 0.7873], ["N", 0.8454, 0.4339, 0.8512], ["Nd", 0.2534, 0.7313, 0.636], ["Nd", 0.1354, 0.3379, 0.6281], ["O", 0.1791, 0.0855, 0.7229], ["Sc", 0.9234, 0.2279, 0.7521], ["Nd", 0.7952, 0.1929, 0.8613], ["Nd", 0.986, 0.8863, 0.6333], ["O", 0.6441, 0.9262, 0.8698], ["O", 0.6836, 0.373, 0.9635], ["Nd", 0.423, 0.9788, 0.8645], ["O", 0.8216, 0.9016, 0.9201], ["N", 0.3357, 0.3208, 0.5989], ["Nd", 0.3914, 0.1498, 0.6274], ["O", 0.3289, 0.9538, 0.7395], ["O", 0.0629, 0.9701, 0.7809], ["Sc", 0.9669, 0.8591, 0.9406], ["N", 0.2848, 0.4403, 0.6652], ["O", 0.9925, 0.3109, 0.7141], ["N", 0.7518, 0.0355, 0.763], ["O", 0.295, 0.6704, 0.964], ["Nd", 0.9173, 0.5182, 0.9473], ["O", 0.6596, 0.7326, 0.6858], ["O", 0.1767, 0.1853, 0.9053], ["Sc", 0.7923, 0.8643, 0.8582], ["Nd", 0.6556, 0.6206, 0.9171], ["Sc", 0.633, 0.9155, 0.9091], ["Nd", 0.1333, 0.871, 0.8211], ["Nd", 0.8705, 0.4382, 0.8028], ["O", 0.6794, 0.8327, 0.6126], ["Nd", 0.0081, 0.6632, 0.8792], ["O", 0.4272, 0.416, 0.9161], ["O", 0.3603, 0.2719, 0.7752], ["O", 0.3601, 0.1528, 0.9619], ["Sc", 0.6092, 0.8812, 0.6925], ["Sc", 0.2818, 0.4302, 0.763], ["O", 0.2324, 0.0711, 0.6621], ["Nd", 0.581, 0.0855, 0.7373], ["O", 0.4823, 0.9996, 0.6109], ["O", 0.0091, 0.4871, 0.6138], ["N", 0.5356, 0.2327, 0.8865], ["O", 0.7641, 0.1377, 0.9105], ["Nd", 0.4601, 0.2212, 0.8143], ["N", 0.3304, 0.6032, 0.6119], ["O", 0.1113, 0.5993, 0.9174], ["Nd", 0.6047, 0.6075, 0.819], ["O", 0.7965, 0.4975, 0.9099], ["O", 0.9054, 0.1693, 0.6474], ["Sc", 0.6256, 0.8102, 0.7601]]}, "structure_after_r2scan": {"lattice_angstrom": [[9.567, 5.524, 0.0], [-9.567, 5.524, 0.0], [0.0, 0.0, 49.026]], "sites_fractional": [["Ga", 0.0075, 0.5012, 0.5756], ["Ga", 0.1677, 0.8368, 0.5777], ["Ga", 0.0059, 0.0071, 0.573], ["Ga", 0.1905, 0.3309, 0.5693], ["Ga", 0.3307, 0.6535, 0.5754], ["Ga", 0.3328, 0.1814, 0.5687], ["Ga", 0.4815, 0.4751, 0.5732], ["Ga", 0.6612, 0.8235, 0.5748], ["Ga", 0.4953, 0.9979, 0.573], ["Ga", 0.6703, 0.3307, 0.573], ["Ga", 0.8313, 0.6582, 0.5757], ["Ga", 0.8381, 0.1647, 0.5659], ["N", 0.1688, 0.6689, 0.5614], ["N", 0.3319, 0.0055, 0.5605], ["N", 0.1617, 0.1594, 0.5548], ["N", 0.3386, 0.5022, 0.5561], ["N", 0.4972, 0.83, 0.5611], ["N", 0.5113, 0.332, 0.5569], ["N", 0.66, 0.6542, 0.5624], ["N", 0.83, 0.9927, 0.5599], ["N", 0.6691, 0.1633, 0.5595], ["N", 0.8395, 0.4971, 0.5605], ["N", 0.9961, 0.8309, 0.5618], ["N", 0.0108, 0.3327, 0.5616], ["Ga", 0.1676, 0.6679, 0.5213], ["Ga", 0.3319, 0.9997, 0.5203], ["Ga", 0.1656, 0.1653, 0.5169], ["Ga", 0.3351, 0.5019, 0.518], ["Ga", 0.499, 0.8319, 0.5208], ["Ga", 0.502, 0.3343, 0.5183], ["Ga", 0.6655, 0.6638, 0.5212], ["Ga", 0.8328, 0.9965, 0.5193], ["Ga", 0.6648, 0.1665, 0.5191], ["Ga", 0.8346, 0.5004, 0.5205], ["Ga", 1.0, 0.8325, 0.5212], ["Ga", 0.0036, 0.3363, 0.5195], ["N", 0.0, 0.5, 0.5063], ["N", 0.1667, 0.8333, 0.5063], ["N", 0.0, 0.0, 0.5063], ["N", 0.1667, 0.3333, 0.5063], ["N", 0.3333, 0.6667, 0.5063], ["N", 0.3333, 0.1667, 0.5063], ["N", 0.5, 0.5, 0.5063], ["N", 0.6667, 0.8333, 0.5063], ["N", 0.5, 0.0, 0.5063], ["N", 0.6667, 0.3333, 0.5063], ["N", 0.8333, 0.6667, 0.5063], ["N", 0.8333, 0.1667, 0.5063], ["Ga", 0.0, 0.5, 0.4663], ["Ga", 0.1667, 0.8333, 0.4663], ["Ga", 0.0, 0.0, 0.4663], ["Ga", 0.1667, 0.3333, 0.4663], ["Ga", 0.3333, 0.6667, 0.4663], ["Ga", 0.3333, 0.1667, 0.4663], ["Ga", 0.5, 0.5, 0.4663], ["Ga", 0.6667, 0.8333, 0.4663], ["Ga", 0.5, 0.0, 0.4663], ["Ga", 0.6667, 0.3333, 0.4663], ["Ga", 0.8333, 0.6667, 0.4663], ["Ga", 0.8333, 0.1667, 0.4663], ["N", 0.1667, 0.6667, 0.4533], ["N", 0.3333, 1.0, 0.4533], ["N", 0.1667, 0.1667, 0.4533], ["N", 0.3333, 0.5, 0.4533], ["N", 0.5, 0.8333, 0.4533], ["N", 0.5, 0.3333, 0.4533], ["N", 0.6667, 0.6667, 0.4533], ["N", 0.8333, 1.0, 0.4533], ["N", 0.6667, 0.1667, 0.4533], ["N", 0.8333, 0.5, 0.4533], ["N", 0.0, 0.8333, 0.4533], ["N", 1.0, 0.3333, 0.4533], ["Ga", 0.1667, 0.6667, 0.4134], ["Ga", 0.3333, 1.0, 0.4134], ["Ga", 0.1667, 0.1667, 0.4134], ["Ga", 0.3333, 0.5, 0.4134], ["Ga", 0.5, 0.8333, 0.4134], ["Ga", 0.5, 0.3333, 0.4134], ["Ga", 0.6667, 0.6667, 0.4134], ["Ga", 0.8333, 1.0, 0.4134], ["Ga", 0.6667, 0.1667, 0.4134], ["Ga", 0.8333, 0.5, 0.4134], ["Ga", 0.0, 0.8333, 0.4134], ["Ga", 1.0, 0.3333, 0.4134], ["N", 0.0, 0.5, 0.4003], ["N", 0.1667, 0.8333, 0.4003], ["N", 0.0, 0.0, 0.4003], ["N", 0.1667, 0.3333, 0.4003], ["N", 0.3333, 0.6667, 0.4003], ["N", 0.3333, 0.1667, 0.4003], ["N", 0.5, 0.5, 0.4003], ["N", 0.6667, 0.8333, 0.4003], ["N", 0.5, 0.0, 0.4003], ["N", 0.6667, 0.3333, 0.4003], ["N", 0.8333, 0.6667, 0.4003], ["N", 0.8333, 0.1667, 0.4003], ["Ga", 0.0, 0.5, 0.3604], ["Ga", 0.1667, 0.8333, 0.3604], ["Ga", 0.0, 0.0, 0.3604], ["Ga", 0.1667, 0.3333, 0.3604], ["Ga", 0.3333, 0.6667, 0.3604], ["Ga", 0.3333, 0.1667, 0.3604], ["Ga", 0.5, 0.5, 0.3604], ["Ga", 0.6667, 0.8333, 0.3604], ["Ga", 0.5, 0.0, 0.3604], ["Ga", 0.6667, 0.3333, 0.3604], ["Ga", 0.8333, 0.6667, 0.3604], ["Ga", 0.8333, 0.1667, 0.3604], ["N", 0.1667, 0.6667, 0.3473], ["N", 0.3333, 1.0, 0.3473], ["N", 0.1667, 0.1667, 0.3473], ["N", 0.3333, 0.5, 0.3473], ["N", 0.5, 0.8333, 0.3473], ["N", 0.5, 0.3333, 0.3473], ["N", 0.6667, 0.6667, 0.3473], ["N", 0.8333, 1.0, 0.3473], ["N", 0.6667, 0.1667, 0.3473], ["N", 0.8333, 0.5, 0.3473], ["N", 0.0, 0.8333, 0.3473], ["N", 1.0, 0.3333, 0.3473], ["H", 0.3333, 1.0, 0.3265], ["H", 0.1667, 0.1667, 0.3265], ["H", 0.3333, 0.5, 0.3265], ["H", 0.5, 0.8333, 0.3265], ["H", 0.6667, 0.6667, 0.3265], ["H", 0.6667, 0.1667, 0.3265], ["H", 0.8333, 0.5, 0.3265], ["H", 0.0, 0.8333, 0.3265], ["H", 1.0, 0.3333, 0.3265], ["Ga", 0.0037, 0.5016, 0.0084], ["Ga", 0.1537, 0.8288, 0.0001], ["Ga", 0.0045, 0.0087, 0.9993], ["Ga", 0.1688, 0.3345, 0.9941], ["Ga", 0.3294, 0.6696, 0.9984], ["Ga", 0.333, 0.1634, 0.9974], ["Ga", 0.4954, 0.498, 0.0057], ["Ga", 0.6656, 0.8385, 0.0059], ["Ga", 0.496, 0.0021, 0.9975], ["Ga", 0.6679, 0.3356, 0.9976], ["Ga", 0.8345, 0.6749, 0.9967], ["Ga", 0.8315, 0.1762, 0.9977], ["N", 0.1677, 0.6709, 0.0148], ["N", 0.3262, 0.9953, 0.0124], ["N", 0.1716, 0.1729, 0.0122], ["N", 0.331, 0.503, 0.0123], ["N", 0.4973, 0.8347, 0.0127], ["N", 0.5012, 0.334, 0.0125], ["N", 0.6654, 0.6683, 0.0123], ["N", 0.8334, 0.0068, 0.0121], ["N", 0.6632, 0.1688, 0.0126], ["N", 0.8356, 0.5073, 0.0121], ["N", 0.9918, 0.8373, 0.0135], ["N", 0.0044, 0.3341, 0.0131], ["Ga", 0.1687, 0.6695, 0.0541], ["Ga", 0.3324, 0.9997, 0.052], ["Ga", 0.1685, 0.1682, 0.0517], ["Ga", 0.3301, 0.4996, 0.0525], ["Ga", 0.4977, 0.8341, 0.0529], ["Ga", 0.4995, 0.3306, 0.0528], ["Ga", 0.6681, 0.6669, 0.0537], ["Ga", 0.8359, 0.0031, 0.0528], ["Ga", 0.6659, 0.1664, 0.0519], ["Ga", 0.8313, 0.5008, 0.0529], ["Ga", 0.9992, 0.8343, 0.0526], ["Ga", 0.0012, 0.3308, 0.053], ["N", 0.0, 0.5, 0.066], ["N", 0.1667, 0.8333, 0.066], ["N", 0.0, 0.0, 0.066], ["N", 0.1667, 0.3333, 0.066], ["N", 0.3333, 0.6667, 0.066], ["N", 0.3333, 0.1667, 0.066], ["N", 0.5, 0.5, 0.066], ["N", 0.6667, 0.8333, 0.066], ["N", 0.5, 0.0, 0.066], ["N", 0.6667, 0.3333, 0.066], ["N", 0.8333, 0.6667, 0.066], ["N", 0.8333, 0.1667, 0.066], ["Ga", 0.0, 0.5, 0.1059], ["Ga", 0.1667, 0.8333, 0.1059], ["Ga", 0.0, 0.0, 0.1059], ["Ga", 0.1667, 0.3333, 0.1059], ["Ga", 0.3333, 0.6667, 0.1059], ["Ga", 0.3333, 0.1667, 0.1059], ["Ga", 0.5, 0.5, 0.1059], ["Ga", 0.6667, 0.8333, 0.1059], ["Ga", 0.5, 0.0, 0.1059], ["Ga", 0.6667, 0.3333, 0.1059], ["Ga", 0.8333, 0.6667, 0.1059], ["Ga", 0.8333, 0.1667, 0.1059], ["N", 0.1667, 0.6667, 0.119], ["N", 0.3333, 1.0, 0.119], ["N", 0.1667, 0.1667, 0.119], ["N", 0.3333, 0.5, 0.119], ["N", 0.5, 0.8333, 0.119], ["N", 0.5, 0.3333, 0.119], ["N", 0.6667, 0.6667, 0.119], ["N", 0.8333, 1.0, 0.119], ["N", 0.6667, 0.1667, 0.119], ["N", 0.8333, 0.5, 0.119], ["N", 0.0, 0.8333, 0.119], ["N", 1.0, 0.3333, 0.119], ["Ga", 0.1667, 0.6667, 0.1589], ["Ga", 0.3333, 1.0, 0.1589], ["Ga", 0.1667, 0.1667, 0.1589], ["Ga", 0.3333, 0.5, 0.1589], ["Ga", 0.5, 0.8333, 0.1589], ["Ga", 0.5, 0.3333, 0.1589], ["Ga", 0.6667, 0.6667, 0.1589], ["Ga", 0.8333, 1.0, 0.1589], ["Ga", 0.6667, 0.1667, 0.1589], ["Ga", 0.8333, 0.5, 0.1589], ["Ga", 0.0, 0.8333, 0.1589], ["Ga", 1.0, 0.3333, 0.1589], ["N", 0.0, 0.5, 0.172], ["N", 0.1667, 0.8333, 0.172], ["N", 0.0, 0.0, 0.172], ["N", 0.1667, 0.3333, 0.172], ["N", 0.3333, 0.6667, 0.172], ["N", 0.3333, 0.1667, 0.172], ["N", 0.5, 0.5, 0.172], ["N", 0.6667, 0.8333, 0.172], ["N", 0.5, 0.0, 0.172], ["N", 0.6667, 0.3333, 0.172], ["N", 0.8333, 0.6667, 0.172], ["N", 0.8333, 0.1667, 0.172], ["Ga", 0.0, 0.5, 0.2119], ["Ga", 0.1667, 0.8333, 0.2119], ["Ga", 0.0, 0.0, 0.2119], ["Ga", 0.1667, 0.3333, 0.2119], ["Ga", 0.3333, 0.6667, 0.2119], ["Ga", 0.3333, 0.1667, 0.2119], ["Ga", 0.5, 0.5, 0.2119], ["Ga", 0.6667, 0.8333, 0.2119], ["Ga", 0.5, 0.0, 0.2119], ["Ga", 0.6667, 0.3333, 0.2119], ["Ga", 0.8333, 0.6667, 0.2119], ["Ga", 0.8333, 0.1667, 0.2119], ["N", 0.1667, 0.6667, 0.225], ["N", 0.3333, 1.0, 0.225], ["N", 0.1667, 0.1667, 0.225], ["N", 0.3333, 0.5, 0.225], ["N", 0.5, 0.8333, 0.225], ["N", 0.5, 0.3333, 0.225], ["N", 0.6667, 0.6667, 0.225], ["N", 0.8333, 1.0, 0.225], ["N", 0.6667, 0.1667, 0.225], ["N", 0.8333, 0.5, 0.225], ["N", 0.0, 0.8333, 0.225], ["N", 1.0, 0.3333, 0.225], ["H", 0.3333, 1.0, 0.2458], ["H", 0.1667, 0.1667, 0.2458], ["H", 0.3333, 0.5, 0.2458], ["H", 0.5, 0.8333, 0.2458], ["H", 0.6667, 0.6667, 0.2458], ["H", 0.6667, 0.1667, 0.2458], ["H", 0.8333, 0.5, 0.2458], ["H", 0.0, 0.8333, 0.2458], ["H", 1.0, 0.3333, 0.2458], ["N", 0.1868, 0.3407, 0.9565], ["Nd", 0.1582, 0.8782, 0.6982], ["Nd", 0.3046, 0.2497, 0.692], ["O", 0.0126, 0.0215, 0.9622], ["Sc", 0.6477, 0.9932, 0.8024], ["O", 0.5731, 0.0986, 0.8287], ["Nd", 0.2698, 0.8384, 0.9347], ["N", 0.7258, 0.8492, 0.8117], ["O", 0.9457, 0.7633, 0.6763], ["O", 0.8429, 0.2003, 0.8119], ["N", 0.6585, 0.0813, 0.6907], ["O", 0.3694, 0.4235, 0.7264], ["O", 0.5048, 0.7176, 0.919], ["Nd", 0.4974, 0.6149, 0.6406], ["Sc", 0.3728, 0.2682, 0.8764], ["O", 0.4836, 0.3845, 0.8448], ["O", 0.5094, 0.2186, 0.7249], ["N", 0.2627, 0.0867, 0.851], ["Nd", 0.2857, 0.5398, 0.926], ["N", 0.7302, 0.6986, 0.7464], ["O", 0.2133, 0.7762, 0.8501], ["Sc", 0.8251, 0.4637, 0.631], ["N", 0.6835, 0.6414, 0.8669], ["Nd", 0.95, 0.1446, 0.9303], ["O", 0.0795, 0.2672, 0.774], ["N", 0.1794, 0.8614, 0.6159], ["O", 0.8366, 0.6413, 0.6138], ["O", 0.8494, 0.3695, 0.7549], ["Sc", 0.2432, 0.065, 0.7579], ["Nd", 0.2541, 0.748, 0.7684], ["O", 0.1518, 0.6502, 0.6871], ["O", 0.5017, 0.7925, 0.7262], ["Nd", 0.9518, 0.5045, 0.7144], ["O", 0.6542, 0.4348, 0.7948], ["O", 0.4642, 0.9523, 0.9073], ["O", 0.7196, 0.4813, 0.7082], ["O", 0.9681, 0.8371, 0.8524], ["Sc", 0.9217, 0.7598, 0.7638], ["O", 0.4863, 0.2616, 0.6649], ["Nd", 0.9624, 0.0802, 0.8046], ["O", 0.2048, 0.5469, 0.7463], ["O", 0.8279, 0.3797, 0.6705], ["Nd", 0.6454, 0.9928, 0.6354], ["O", 0.6669, 0.3268, 0.6105], ["O", 0.486, 0.9898, 0.9613], ["O", 0.9403, 0.0691, 0.8549], ["O", 0.8476, 0.214, 0.9621], ["O", 0.8119, 0.6738, 0.9591], ["O", 0.0143, 0.672, 0.7895], ["Nd", 0.5728, 0.4371, 0.7489], ["Sc", 0.6261, 0.2794, 0.6907], ["Sc", 0.2844, 0.2515, 0.9365], ["Sc", 0.0826, 0.0092, 0.8758], ["Nd", 0.3077, 0.5806, 0.7027], ["N", 0.458, 0.7838, 0.6614], ["Sc", 0.7904, 0.6875, 0.7044], ["O", 0.3161, 0.9978, 0.7906], ["Sc", 0.8625, 0.2191, 0.6796], ["N", 0.0936, 0.8674, 0.9082], ["Sc", 0.6803, 0.4347, 0.8696], ["O", 0.9891, 0.724, 0.7297], ["O", 0.0852, 0.7745, 0.9654], ["O", 0.0421, 0.0686, 0.6084], ["Nd", 0.5973, 0.1794, 0.9297], ["O", 0.4622, 0.5719, 0.7789], ["O", 0.4797, 0.8585, 0.7806], ["N", 0.8425, 0.4317, 0.851], ["Nd", 0.2262, 0.6984, 0.6388], ["Nd", 0.1362, 0.3245, 0.6289], ["O", 0.1711, 0.0681, 0.7211], ["Sc", 0.913, 0.2299, 0.751], ["Nd", 0.7883, 0.188, 0.8576], ["Nd", 0.9872, 0.8717, 0.6344], ["O", 0.638, 0.9288, 0.8658], ["O", 0.6942, 0.3649, 0.9616], ["Nd", 0.4135, 0.981, 0.864], ["O", 0.8166, 0.896, 0.9179], ["N", 0.3312, 0.3154, 0.5984], ["Nd", 0.3633, 0.1232, 0.628], ["O", 0.3003, 0.9139, 0.7377], ["O", 0.05, 0.954, 0.7787], ["Sc", 0.9653, 0.8569, 0.9384], ["N", 0.2795, 0.4218, 0.6652], ["O", 0.9806, 0.3019, 0.7124], ["N", 0.7451, 0.0331, 0.7628], ["O", 0.2933, 0.6675, 0.9629], ["Nd", 0.9117, 0.5318, 0.944], ["O", 0.6652, 0.7255, 0.6804], ["O", 0.1592, 0.1782, 0.9033], ["Sc", 0.7773, 0.8547, 0.8534], ["Nd", 0.646, 0.6241, 0.9131], ["Sc", 0.6277, 0.9145, 0.9053], ["Nd", 0.1304, 0.8741, 0.8196], ["Nd", 0.86, 0.4312, 0.8019], ["O", 0.6646, 0.8241, 0.6126], ["Nd", 0.0119, 0.6634, 0.8764], ["O", 0.4151, 0.4175, 0.9137], ["O", 0.3519, 0.2639, 0.7737], ["O", 0.3615, 0.1645, 0.9609], ["Sc", 0.6032, 0.8597, 0.6917], ["Sc", 0.2765, 0.4146, 0.7623], ["O", 0.1992, 0.0435, 0.6617], ["Nd", 0.5488, 0.0313, 0.7384], ["O", 0.496, 0.0216, 0.6103], ["O", 0.9988, 0.4827, 0.6141], ["N", 0.5302, 0.2348, 0.8871], ["O", 0.7634, 0.1366, 0.9074], ["Nd", 0.4486, 0.212, 0.8127], ["N", 0.3098, 0.585, 0.6113], ["O", 0.1134, 0.5986, 0.9152], ["Nd", 0.5914, 0.586, 0.8179], ["O", 0.7999, 0.5212, 0.907], ["O", 0.8894, 0.1595, 0.6439], ["Sc", 0.6123, 0.7824, 0.7619]]}, "definitions": "The barrier for holes is the channel's valence edge less the insulator's, and that for electrons is the insulator's conduction edge less the channel's. By our own rule, the glass's valence edge passes over one filled level for every 20 anions, which in oxides usually puts it 0.2 to 0.7 eV under the highest, and with nitrogen can put it further. Its conduction edge passes over up to as many empty levels that are spread over fewer than ten atoms.", "run_times": ["r²SCAN and HSE06 on the channel's crystal in our DFT code (4 atoms): 11 s on 16 vCPUs (Intel Xeon).", "melt, quench and vibrations of the glass with PET-MAD, 6 runs (99 atoms): 1,910 to 2,175 s each on 4 vCPUs (AMD EPYC).", "r²SCAN relaxation of the glass in our DFT code, 6 runs (99 atoms): 373 to 821 s each on 16 vCPUs (Intel Xeon).", "levels of the glass in our DFT code, once with HSE06 and twice with dielectric-dependent PBE0, 6 runs (99 atoms): 440 to 670 s each on 16 vCPUs (Intel Xeon).", "melt and quench of the insulator on the channel with PET-MAD, 10 runs (282 atoms): 551 to 1,430 s each on 16 vCPUs (AMD EPYC, Intel Xeon).", "r²SCAN relaxation of the stack in our DFT code, 10 runs (372 atoms): 757 to 1,486 s each on 16 vCPUs (Intel Xeon)."]}